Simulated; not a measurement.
{"material": "amorphous La₅₅Al₂₅Nb₂₀ oxide", "family": "optical oxide films and glasses", "design": {"base": "La", "second": "Nb", "second_percent": 20, "third": "Al", "third_percent": 25, "fourth": null, "fourth_percent": 0}, "nominal_atomic_percent": {"Al": 9.26, "La": 20.37, "Nb": 7.41, "O": 62.96}, "method": "One cell of this glass, which learned potentials quenched from the melt and DFT then relaxed. One cell's values scatter about the glass's. Springs kept the hot anions from pairing. So fast a quench leaves more disorder than a real glass has, and the composition may really crystallise or unmix. VASP then calculated the cells in r²SCAN+rVV10 at one k-point, without spin. A cell counts as relaxed if no force is over 0.15 eV/Å. A learned potential proposes how the ions follow a strain or a field, and directions in which it slides are pinned. That can leave one cell's modulus a fifth too high. The moduli are Voigt's averages, an upper bound. Neighbours are counted within 1.32 times the cation's usual distance to its three nearest anions, and their means are over the cations. The mean bond length averages each kind of bond's median. The formation energy is from the elements' crystals and molecules, whose runs had their own cutoff and k-meshes, with no correction. The electrons' responses are plain r²SCAN's. The spectrum is of independent electrons on a finer mesh, with the empty bands raised by HSE06's shift. Tauc's line is fitted where α is 30,000 to 200,000 per cm, and no gap is given where it ends well below the cells' lowest transitions. The index is at 633 nm, from ε∞ in a finite field, with that spectrum's dispersion.", "check_against_measurements": {"summary": "Against measurements on dense films and bulk glasses of oxides and oxynitrides, this method's mean error, and its root-mean-square error in a change, were: density 1% low and 5% (45 cases); Young's modulus 18% low and 21% (29 cases); index 1% high and 3% (34 cases); dielectric constant κ 3% low and 37% (76 cases); Tauc gap 13% low and 23% (31 cases, and 1 with no value). Over amorphous materials of all sorts, they were 1% high and 2% for 50 bond lengths, and 1% high and 13% for 53 coordination numbers. No formation energy or thermal conductivity was compared.", "properties": {"density": {"bar": "met", "least_change_taken_as_resolved": "12%"}, "Young's modulus": {"bar": "missed, with an error in a change of 21% (23% among films), against a bar of 11% and 64% for predicting no change", "least_change_taken_as_resolved": "26%"}, "refractive index": {"bar": "missed, with an error in a change of 4.1% among films, against a bar of 3.5% and 19% for predicting no change", "least_change_taken_as_resolved": "7%"}, "dielectric constant κ": {"bar": "missed, with an error in a change of 37% (45% among films), against a bar of 15% and 90% for predicting no change", "least_change_taken_as_resolved": "57%"}, "Tauc gap": {"bar": "missed, with an error in a change of 23%, against a bar of 9% and 39% for predicting no change", "least_change_taken_as_resolved": "26%"}, "mean bond length": {"bar": "missed, with an error in a change of 2.7% among films, against a bar of 2% and 22% for predicting no change", "least_change_taken_as_resolved": "4%"}, "mean coordination number": {"bar": "missed, with an error in a change of 13% (15% among films), against a bar of 10% and 69% for predicting no change", "least_change_taken_as_resolved": "17%"}}}, "known_limit": "In the comparison with measurements, five of nine films with much La or Zr had a calculated κ of 1.6 to 1.8 times the measured one, though two of LaLuO₃ had a third too little. So a rise in κ that comes from adding either may not be real.", "atoms_in_the_cell": {"Al": 9, "La": 20, "Nb": 7, "O": 61}, "density_g_per_cm3": 5.433, "youngs_modulus_gpa": 81.597, "mean_coordination": 6.167, "mean_bond_length_angstrom": 2.267, "formation_energy_ev_per_atom": -3.472, "static_dielectric_constant": 20.339, "refractive_index": 2.016, "tauc_gap_ev": 4.702, "bulk_modulus_gpa": 88.724, "shear_modulus_gpa": 30.295, "electronic_dielectric_constant": 3.932, "hse06_gap_between_levels_at_gamma_ev": 4.106, "failures": [], "structure_from_the_learned_potential": {"cubic_cell_side_angstrom": 11.267, "positions_angstrom": {"Al": [[9.641, 6.462, 4.368], [9.309, 8.256, 8.575], [9.675, 10.289, 3.824], [3.496, 6.556, 2.008], [8.907, 10.97, 6.627], [5.54, 4.982, 6.395], [8.123, 6.267, 11.065], [5.7, 4.365, 0.627], [10.292, 5.449, 1.407]], "La": [[6.66, 6.334, 2.946], [3.385, 7.113, 5.343], [0.555, 1.492, 2.427], [5.077, 6.764, 9.366], [6.619, 10.113, 9.808], [6.043, 1.769, 6.654], [1.146, 7.295, 10.248], [0.116, 8.748, 6.331], [2.397, 3.903, 0.359], [0.895, 4.733, 4.011], [8.016, 1.454, 0.805], [3.465, 9.972, 8.358], [0.992, 8.639, 2.497], [10.604, 3.494, 9.917], [8.674, 3.057, 4.122], [2.652, 4.142, 7.642], [4.524, 2.97, 3.389], [6.99, 8.508, 6.137], [4.47, 9.565, 1.501], [10.715, 10.975, 9.695]], "Nb": [[2.664, 0.636, 11.044], [6.532, 11.222, 3.738], [9.417, 8.689, 0.774], [5.002, 2.578, 9.706], [8.447, 5.342, 6.99], [11.254, 1.523, 6.214], [3.092, 10.865, 5.023]], "O": [[9.614, 2.288, 2.117], [1.718, 10.997, 9.568], [1.722, 0.848, 5.474], [5.651, 8.831, 8.117], [5.628, 8.557, 11.007], [4.198, 10.825, 10.578], [0.419, 4.432, 1.425], [0.077, 10.731, 3.667], [3.807, 2.005, 0.541], [1.313, 4.916, 9.635], [8.205, 7.259, 1.271], [8.078, 7.126, 4.591], [4.412, 4.413, 10.423], [9.435, 1.552, 10.224], [6.338, 2.834, 11.137], [6.244, 11.26, 1.885], [4.526, 3.553, 5.674], [2.211, 10.91, 1.311], [11.131, 9.348, 0.154], [1.033, 1.845, 11.264], [4.796, 7.549, 2.554], [11.046, 2.553, 4.601], [2.228, 3.038, 2.982], [9.255, 1.448, 6.171], [8.424, 0.167, 3.433], [7.182, 11.0, 6.077], [4.159, 5.81, 7.303], [9.368, 9.693, 5.437], [9.605, 5.31, 3.019], [6.046, 9.479, 4.117], [6.541, 3.996, 2.279], [9.623, 9.092, 2.556], [5.392, 3.533, 8.147], [4.233, 4.984, 1.67], [1.805, 5.484, 5.96], [2.343, 6.428, 3.314], [9.148, 7.248, 7.173], [3.199, 2.134, 9.3], [11.125, 7.388, 4.392], [10.841, 7.09, 1.044], [2.61, 7.568, 0.867], [8.636, 9.874, 8.145], [9.75, 5.094, 5.558], [6.746, 6.144, 7.448], [2.965, 7.846, 9.064], [5.939, 1.044, 8.971], [4.31, 0.458, 3.812], [6.516, 5.721, 11.124], [2.373, 9.36, 6.295], [2.883, 9.388, 3.792], [10.855, 11.079, 7.131], [5.444, 6.164, 5.01], [8.592, 10.237, 0.038], [9.05, 4.478, 8.43], [4.291, 11.19, 6.422], [9.316, 5.007, 0.003], [0.426, 2.666, 7.545], [7.237, 4.084, 6.037], [11.027, 8.55, 8.676], [8.667, 7.645, 10.066], [6.529, 1.839, 4.297]]}}, "structure_relaxed_by_dft": {"cubic_cell_side_angstrom": 11.241, "positions_angstrom": {"Al": [[9.556, 6.455, 4.36], [9.299, 8.234, 8.551], [9.628, 10.325, 3.785], [3.491, 6.579, 2.022], [8.934, 10.967, 6.627], [5.506, 4.831, 6.446], [8.115, 6.239, 11.015], [5.693, 4.358, 0.635], [10.244, 5.428, 1.412]], "La": [[6.624, 6.3, 2.898], [3.422, 7.009, 5.289], [0.593, 1.528, 2.401], [5.077, 6.73, 9.335], [6.596, 10.08, 9.845], [6.079, 1.722, 6.719], [1.147, 7.29, 10.236], [0.13, 8.724, 6.296], [2.402, 3.922, 0.416], [0.831, 4.75, 4.007], [8.006, 1.482, 0.783], [3.449, 9.913, 8.303], [0.961, 8.638, 2.482], [10.569, 3.51, 9.837], [8.632, 3.017, 4.094], [2.645, 4.087, 7.655], [4.534, 3.212, 3.602], [7.023, 8.587, 6.178], [4.424, 9.566, 1.516], [10.679, 10.953, 9.68]], "Nb": [[2.661, 0.647, 10.946], [6.471, 11.238, 3.713], [9.386, 8.663, 0.78], [5.015, 2.592, 9.704], [8.391, 5.352, 6.921], [0.004, 1.535, 6.197], [3.119, 10.832, 4.979]], "O": [[9.612, 2.29, 2.095], [1.716, 10.964, 9.505], [1.708, 0.79, 5.485], [5.642, 8.809, 8.121], [5.629, 8.507, 11.039], [4.187, 10.766, 10.526], [0.407, 4.423, 1.48], [0.063, 10.739, 3.595], [3.851, 2.043, 0.366], [1.308, 4.91, 9.671], [8.208, 7.201, 1.265], [7.954, 7.006, 4.661], [4.387, 4.427, 10.401], [9.427, 1.561, 10.172], [6.35, 2.856, 11.129], [6.235, 11.228, 1.852], [4.421, 3.325, 5.92], [2.215, 10.956, 1.278], [11.115, 9.337, 0.184], [1.055, 1.878, 11.188], [4.753, 7.557, 2.674], [11.044, 2.552, 4.588], [2.279, 3.075, 2.984], [9.249, 1.467, 6.151], [8.376, 0.241, 3.424], [7.21, 10.996, 6.08], [4.156, 5.779, 7.259], [9.361, 9.706, 5.4], [9.521, 5.307, 3.011], [6.023, 9.493, 4.147], [6.563, 3.989, 2.272], [9.53, 9.082, 2.565], [5.51, 3.606, 8.195], [4.268, 5.033, 1.665], [1.83, 5.445, 5.913], [2.297, 6.412, 3.282], [9.099, 7.265, 7.13], [3.257, 2.077, 9.13], [11.043, 7.378, 4.376], [10.81, 7.071, 1.049], [2.628, 7.598, 0.875], [8.621, 9.85, 8.131], [9.734, 5.084, 5.543], [6.67, 6.17, 7.283], [2.976, 7.799, 9.062], [6.01, 1.059, 9.036], [4.3, 0.475, 3.77], [6.506, 5.708, 11.093], [2.396, 9.248, 6.228], [2.861, 9.396, 3.718], [10.814, 11.066, 7.134], [5.236, 5.585, 4.775], [8.594, 10.235, 0.04], [8.997, 4.591, 8.427], [4.331, 11.094, 6.381], [9.302, 4.978, 11.235], [0.432, 2.684, 7.542], [7.218, 4.004, 6.055], [11.023, 8.51, 8.644], [8.659, 7.632, 10.045], [6.469, 1.865, 4.317]]}}, "run_times": ["melt and quench on the learned potential PET-MAD-S 1.6 (with VASP's single points, to correct its pressure), 6 runs (97 to 103 atoms): 8,057 to 10,759 s each on 4 vCPUs (AMD EPYC).", "r²SCAN+rVV10 relaxation in VASP, 6 runs (97 to 103 atoms): 531 to 1,052 s each on 16 vCPUs (AMD EPYC).", "r²SCAN response to a field in VASP, 4 runs (97 to 103 atoms): 2,350 to 5,128 s each on 16 vCPUs (AMD EPYC, Intel Xeon).", "r²SCAN+rVV10 force constants in VASP, 4 runs (97 to 103 atoms): 511 to 2,888 s each on 16 vCPUs (AMD EPYC, Intel Xeon).", "r²SCAN+rVV10 elastic constants in VASP, 6 runs (97 to 103 atoms): 1,731 to 3,404 s each on 16 vCPUs (AMD EPYC, Intel Xeon).", "HSE06 levels in VASP, 4 runs (97 to 103 atoms): 301 to 640 s each on 16 vCPUs (AMD EPYC, Intel Xeon).", "r²SCAN optical spectrum in VASP, 4 runs (97 to 103 atoms): 939 to 1,480 s each on 16 vCPUs (AMD EPYC, Intel Xeon)."]}